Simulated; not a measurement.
{"film": "amorphous In–Ga–Zn oxide (In:Ga:Zn = 5:1:6)", "defect": "an added H₂ molecule", "series": "H₂ molecules in amorphous In–Ga–Zn oxide (In:Ga:Zn = 5:1:6), from site to site", "method": "Plane-wave PAW DFT in our DFT code, at the one k-point (¼, ¼, ¼) and at the film's own fixed lattice. r²SCAN found the structures, with the middle of a smooth cutoff at 330 eV in the searches and then at 540 eV. HSE06, DD-PBE0 and HISS are single points at those structures, at 510 eV. DD-PBE0 has 1/ε∞ = 0.256 of exact exchange, by the film's calculated ε∞, and HISS is a double range-separated hybrid. An even number of electrons was relaxed without spin, and then tested for a lower magnetic state in r²SCAN, but in the hybrids only at saddles with a narrow gap. \"HSE06, relaxed\" is no single point, but has each structure converged again in HSE06. At each charge DFT relaxed starting structures about the site, and for a full shell that stayed there a learned potential proposed more. The lowest form at the site was taken, which needn't be the lowest in the cell. Where hops were searched, it then settled, step by step, into any lower minimum that it reaches with its electrons kept, either over less than 0.2 eV or, if that minimum is no hop away, by a way no higher than its lowest hop. Values are for the settled form unless they say otherwise. Only intact H₂ was searched, and a split pair may lie lower. Its turning is treated as a harmonic vibration, which is crude in a wide void. A formation energy has the Fermi level at the conduction edge, counts O from ½O₂ and H from ½H₂ at rest, and has Kumagai and Oba's correction for a charge's images. A level (q/q′) is the Fermi level at which those charges tie. Levels are counted from the same method's conduction edge in the perfect cell, with its atoms at rest, so a negative one is in the gap and a positive one in the band. That edge is at Γ, from a 2×2×2 mesh. Electrons that spread over more than a quarter of the atoms are the band's, and give no value. Atoms' shares and charges, lengths and harmonic wavenumbers are r²SCAN's. A free energy adds the ideal gas and three modes for each atom that comes or goes, and no other change in the film's vibrations or edges. To see whether the glass itself had relaxed, each full shell's form was undone, with any missing O put back in the best of up to 25 holes. A form one hop away wasn't, and may include such a gain. It's the end of one of the lowest few hops, and others may end lower. In, Ga and Zn count as bonded to O within 2.65, 2.35 and 2.5 Å, and to H within 2.45, 2.2 and 2.25. A bond to O is broken or made if it passes that by 0.15 Å on both sides. Coordinates are in Å from the O, the vacant site, the H or the middle of two H.", "film's_making": "The film is modelled by 7 cubic, periodic and stoichiometric cells of 162 atoms, with no surface and no hydrogen of their own. A learned potential cooled each from a melt, at 10 K/ps from 1,900 to 700 K, at no pressure. 1 more of this film's cells was dropped for beginning to crystallise. r²SCAN relaxed the cells to zero pressure, though a cube keeps a shear stress of about 1 GPa, and aged them: it put a vacancy (neutral, and +2) or a proton at each O, or a hydride beside each metal atom, relaxed, undid that and relaxed again, and kept any form that was over 0.04 eV lower with no O–O or metal–metal bond. A wider search can still find lower ones. A sputtered or ALD film isn't made so, and its structure may differ.", "known_errors": "At 34 sites r²SCAN's search was repeated with twice the effort and another seed. Of their 60 forms, 49 kept their energy within 0.05 eV. Seven came out lower, by up to 0.4 eV (about 30% of r²SCAN's gap), and four higher, by up to 0.75. Forms in five compositions were relaxed again in cells eight times as large, in r²SCAN at the lower cutoff and with no new search. Some bare vacancies then gave their electrons to the band, and fell by 0.4 to 1.5 eV (30% of r²SCAN's gap or more), so the small cell can hold forms that a film wouldn't. They were all three neutral ones whose filled level lay within 0.3 eV of the conduction edge, three of 13 from there to 0.7, and seven of nine at +1 within 0.6, but none of 13 deeper forms. With electrons kept at the defect, 39 levels moved by 0.05 eV (root mean square; 4% of that gap), and 81 formation energies by 0.06, but 20 others, in which more than five atoms move over 0.5 Å, by 0.18 (15%). At the same structures, 16 r²SCAN levels differed in VASP by 0.04 eV, and 40 formation energies by 0.07 (root mean squares; 3 and 5% of the gap). From each method's conduction edge, 29 levels lay on average 0.57 eV higher in r²SCAN than in the RPA with G₀W₀'s edge, and 0.40 higher in HSE06 (19 and 14% of G₀W₀'s gap). DD-PBE0's and HISS's differed from the RPA's by 2 and 5% of it (root mean squares), though their gaps are 17% wider.", "lab_check": "We found no measured energy of H₂ in such a film, so that is unchecked. In crystalline ZnO, r²SCAN's harmonic H–H stretch was 1.4% under the one that measured lines imply.", "cell": {"atoms": "In30 Ga6 Zn36 O90", "side_Å": 12.75, "film's_density_g/cm³": 6.14}, "site": "cell 4, site 74, an O that was chosen beside its cell's widest void", "cell's_gap_eV": {"r²SCAN": 1.13, "HSE06": 2.22, "DD-PBE0": 2.97, "HISS": 3.11, "HSE06, relaxed": 2.28}, "charges": [{"charge": "0", "starting_structures": "33, of which 10 went to another place or bonding", "hydrogen_is": "H₂", "hydrogen": [{"nearest_O_Å": 2.577, "other_H_Å": 0.748, "Bader_charge_e": -0.06}, {"nearest_O_Å": 2.405, "other_H_Å": 0.748, "Bader_charge_e": 0.04}], "from_the_chosen_site_Å": 2.72, "film's_change": {"furthest_move": "O by 0.05 Å"}, "atoms_within_3.5_Å_xyz": "H 0.19 -0.05 -0.32; H -0.19 0.05 0.32; Zn 2.12 1.54 0.09; Zn -1.49 -2.26 0.14; O -2.66 -0.63 0.32; O -0.49 0.36 2.69; O 2.53 -0.05 1.10; O 1.39 1.79 -1.65; O 0.66 -2.73 0.28; Ga -1.12 -0.31 -2.65; In -0.46 2.73 -0.82; O -1.16 -1.95 -1.82; O -1.64 1.37 -1.98; O -1.91 2.23 0.86; O 0.83 2.86 0.86; Zn 1.40 -0.10 2.81; In 2.52 -1.89 0.09; Zn -0.34 2.23 2.25; In -2.55 0.45 2.17; O 2.68 -1.08 -1.80; Zn -3.18 1.23 -0.59", "H's_wavenumbers_cm⁻¹": [4286, 528, 493, 374, 360, 226], "formation_energy_eV": {"r²SCAN": 0.14, "HSE06": 0.26, "DD-PBE0": 0.24, "HISS": 0.18, "HSE06, relaxed": 0.26}, "to_add_for_a_free_energy_eV": {"for its H, against 0.05 bar of H₂": {"100 °C": 0.58, "250 °C": 0.79, "400 °C": 0.99}}}], "note_on_the_runs": "A run of rough relaxations has up to four, with the time of all and the steps of the longest.", "run_times": ["rough r²SCAN relaxations of a search, in our DFT code, 10 runs (162 to 164 atoms): 38 to 662 s each on 8 vCPUs (AMD EPYC).", "relaxations with a learned potential, and not DFT (164 atoms): 5 s on one shared H100.", "r²SCAN relaxation and single point, in our DFT code (164 atoms): 145 s on 8 vCPUs (AMD EPYC).", "single points in HSE06, DD-PBE0, HISS, with the search for lower states, in our DFT code, 2 runs (162 to 164 atoms): 36 to 39 s each on one H200.", "HSE06 relaxation and single point, in our DFT code, 2 runs (162 to 164 atoms): 19 to 25 s each on one H200.", "r²SCAN force constants by finite differences, in our DFT code (164 atoms): 315 s on 8 vCPUs (AMD EPYC).", "the molecule H₂ in each method, in our DFT code (2 atoms): 73 s on one H200.", "rough r²SCAN relaxations of a search, in our DFT code (162 atoms): 12 s on one H200.", "r²SCAN relaxation and single point, in our DFT code (162 atoms): 12 s on one H200.", "single points in r²SCAN, HSE06, DD-PBE0, HISS, with the search for lower states, in our DFT code (162 atoms): 144 s on one H200.", "single points in HSE06, with the search for lower states, in our DFT code (162 atoms): 42 s on one H200."]}